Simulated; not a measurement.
{"series": "Responses to fields and strains: AlN with n In on cation sites, in a cell of 48 formula units, as a film at -3% strain", "what_changes": "the number n", "about": "These values are gathered from the members' own records, and the series may have further members that aren't given here. A pair of members is compared in the methods that have both. The methods disagree on it if two put it in opposite orders, each by more than any stated margin, and it's otherwise too close to tell if one is within that margin. Signs are counted likewise. A percentage is null where the mean size is within the margin. Agreement between methods doesn't show that they're right.", "quantities": [{"quantity": "the wurtzite phase's static permittivity along c", "methods_and_checks": ["DFT, for one domain at 0 K, from structures that the learned potential PET-MAD proposed. Each functional has its own relaxations. Against measurements, the static permittivity of stress-free cells in r²SCAN+rVV10 had errors of −35 to +15% (9 values) in AlN and its alloys."], "members": [{"member": "n = 0 (Al48N48)", "r²SCAN+rVV10": 8.66, "r²SCAN": 8.69, "PBEsol": 9.24, "LDA": 9.0}, {"member": "n = 4 (Al44In4N48)", "r²SCAN+rVV10": 8.97, "r²SCAN": 9.01, "PBEsol": 9.55, "LDA": 9.29}, {"member": "n = 8 (Al40In8N48)", "r²SCAN+rVV10": 9.27, "r²SCAN": 9.32, "PBEsol": 9.87, "LDA": 9.58}, {"member": "n = 16 (Al32In16N48)", "r²SCAN+rVV10": 9.9, "r²SCAN": 9.97, "PBEsol": 10.55, "LDA": 10.2}], "agreement": {"margin": 0.05, "all methods": {"on_each_member's_sign": {"agree": 4, "disagree": 0}, "on_each_pair's_order": {"agree": 6, "disagree": 0}}, "r²SCAN against r²SCAN+rVV10": {"on_each_member's_sign": {"agree": 4, "disagree": 0}, "on_each_pair's_order": {"agree": 6, "disagree": 0}, "mean_difference": 0.0475, "mean_absolute_difference_as_percent_of_the_mean_size": 0.5, "mean_absolute_difference_in_changes_between_members_as_percent_of_their_mean_size": 3.2}, "PBEsol against r²SCAN+rVV10": {"on_each_member's_sign": {"agree": 4, "disagree": 0}, "on_each_pair's_order": {"agree": 6, "disagree": 0}, "mean_difference": 0.603, "mean_absolute_difference_as_percent_of_the_mean_size": 6.5, "mean_absolute_difference_in_changes_between_members_as_percent_of_their_mean_size": 5.7}, "LDA against r²SCAN+rVV10": {"on_each_member's_sign": {"agree": 4, "disagree": 0}, "on_each_pair's_order": {"agree": 6, "disagree": 0}, "mean_difference": 0.317, "mean_absolute_difference_as_percent_of_the_mean_size": 3.5, "mean_absolute_difference_in_changes_between_members_as_percent_of_their_mean_size": 3.2}}}, {"quantity": "the wurtzite phase's e33, in C/m²", "methods_and_checks": ["DFT, for one domain at 0 K, from structures that the learned potential PET-MAD proposed. Each functional has its own relaxations. Against measurements, the constants e of stress-free cells in r²SCAN+rVV10 had errors of −13 to +24% (14 values) in AlN and its alloys."], "members": [{"member": "n = 0 (Al48N48)", "r²SCAN+rVV10": 1.03, "r²SCAN": 0.98, "PBEsol": 1.08, "LDA": 1.14}, {"member": "n = 4 (Al44In4N48)", "r²SCAN+rVV10": 0.97, "r²SCAN": 0.93, "PBEsol": 1.01, "LDA": 1.06}, {"member": "n = 8 (Al40In8N48)", "r²SCAN+rVV10": 0.91, "r²SCAN": 0.87, "PBEsol": 0.93, "LDA": 0.99}, {"member": "n = 16 (Al32In16N48)", "r²SCAN+rVV10": 0.86, "r²SCAN": 0.81, "PBEsol": 0.86, "LDA": 0.91}], "agreement": {"margin": 0.015, "all methods": {"on_each_member's_sign": {"agree": 4, "disagree": 0}, "on_each_pair's_order": {"agree": 6, "disagree": 0}}, "r²SCAN against r²SCAN+rVV10": {"on_each_member's_sign": {"agree": 4, "disagree": 0}, "on_each_pair's_order": {"agree": 6, "disagree": 0}, "mean_difference": -0.045, "mean_absolute_difference_as_percent_of_the_mean_size": 4.8, "mean_absolute_difference_in_changes_between_members_as_percent_of_their_mean_size": 7.0}, "PBEsol against r²SCAN+rVV10": {"on_each_member's_sign": {"agree": 4, "disagree": 0}, "on_each_pair's_order": {"agree": 6, "disagree": 0}, "mean_difference": 0.0275, "mean_absolute_difference_as_percent_of_the_mean_size": 2.9, "mean_absolute_difference_in_changes_between_members_as_percent_of_their_mean_size": 29.8}, "LDA against r²SCAN+rVV10": {"on_each_member's_sign": {"agree": 4, "disagree": 0}, "on_each_pair's_order": {"agree": 6, "disagree": 0}, "mean_difference": 0.0825, "mean_absolute_difference_as_percent_of_the_mean_size": 8.8, "mean_absolute_difference_in_changes_between_members_as_percent_of_their_mean_size": 33.3}}}, {"quantity": "the wurtzite phase's d33 with its plane clamped, in pm/V", "methods_and_checks": ["DFT, for one domain at 0 K, from structures that the learned potential PET-MAD proposed. Each functional has its own relaxations. Against measurements, the constants d of stress-free cells in r²SCAN+rVV10 had errors of −22 to +28% (9 values) in AlN and its alloys."], "members": [{"member": "n = 0 (Al48N48)", "r²SCAN+rVV10": 2.17, "r²SCAN": 2.08, "PBEsol": 2.45, "LDA": 2.47}, {"member": "n = 4 (Al44In4N48)", "r²SCAN+rVV10": 2.13, "r²SCAN": 2.05, "PBEsol": 2.36, "LDA": 2.37}, {"member": "n = 8 (Al40In8N48)", "r²SCAN+rVV10": 2.08, "r²SCAN": 1.99, "PBEsol": 2.26, "LDA": 2.27}, {"member": "n = 16 (Al32In16N48)", "r²SCAN+rVV10": 2.14, "r²SCAN": 2.03, "PBEsol": 2.24, "LDA": 2.26}], "agreement": {"margin": 0.05, "all methods": {"on_each_member's_sign": {"agree": 4, "disagree": 0}, "on_each_pair's_order": {"agree": 1, "disagree": 0, "too_close_to_tell": 5}}, "r²SCAN against r²SCAN+rVV10": {"on_each_member's_sign": {"agree": 4, "disagree": 0}, "on_each_pair's_order": {"agree": 1, "disagree": 0, "too_close_to_tell": 5}, "mean_difference": -0.0925, "mean_absolute_difference_as_percent_of_the_mean_size": 4.3, "mean_absolute_difference_in_changes_between_members_as_percent_of_their_mean_size": null}, "PBEsol against r²SCAN+rVV10": {"on_each_member's_sign": {"agree": 4, "disagree": 0}, "on_each_pair's_order": {"agree": 1, "disagree": 0, "too_close_to_tell": 5}, "mean_difference": 0.198, "mean_absolute_difference_as_percent_of_the_mean_size": 9.3, "mean_absolute_difference_in_changes_between_members_as_percent_of_their_mean_size": null}, "LDA against r²SCAN+rVV10": {"on_each_member's_sign": {"agree": 4, "disagree": 0}, "on_each_pair's_order": {"agree": 1, "disagree": 0, "too_close_to_tell": 5}, "mean_difference": 0.213, "mean_absolute_difference_as_percent_of_the_mean_size": 10.0, "mean_absolute_difference_in_changes_between_members_as_percent_of_their_mean_size": null}}}, {"quantity": "the wurtzite phase's thickness coupling kt², in %", "methods_and_checks": ["DFT, for one domain at 0 K, from structures that the learned potential PET-MAD proposed. Each functional has its own relaxations. Against measurements, the coupling of stress-free cells in r²SCAN+rVV10 had errors of −4 to +94% (7 values) in AlN and its alloys."], "members": [{"member": "n = 0 (Al48N48)", "r²SCAN+rVV10": 2.8, "r²SCAN": 2.6, "PBEsol": 3.1, "LDA": 3.4}, {"member": "n = 4 (Al44In4N48)", "r²SCAN+rVV10": 2.5, "r²SCAN": 2.3, "PBEsol": 2.7, "LDA": 3.0}, {"member": "n = 8 (Al40In8N48)", "r²SCAN+rVV10": 2.3, "r²SCAN": 2.1, "PBEsol": 2.4, "LDA": 2.6}, {"member": "n = 16 (Al32In16N48)", "r²SCAN+rVV10": 2.1, "r²SCAN": 1.8, "PBEsol": 2.0, "LDA": 2.2}], "agreement": {"margin": 0.15, "all methods": {"on_each_member's_sign": {"agree": 4, "disagree": 0}, "on_each_pair's_order": {"agree": 6, "disagree": 0}}, "r²SCAN against r²SCAN+rVV10": {"on_each_member's_sign": {"agree": 4, "disagree": 0}, "on_each_pair's_order": {"agree": 6, "disagree": 0}, "mean_difference": -0.225, "mean_absolute_difference_as_percent_of_the_mean_size": 9.3, "mean_absolute_difference_in_changes_between_members_as_percent_of_their_mean_size": 13.0}, "PBEsol against r²SCAN+rVV10": {"on_each_member's_sign": {"agree": 4, "disagree": 0}, "on_each_pair's_order": {"agree": 6, "disagree": 0}, "mean_difference": 0.125, "mean_absolute_difference_as_percent_of_the_mean_size": 7.2, "mean_absolute_difference_in_changes_between_members_as_percent_of_their_mean_size": 56.5}, "LDA against r²SCAN+rVV10": {"on_each_member's_sign": {"agree": 4, "disagree": 0}, "on_each_pair's_order": {"agree": 6, "disagree": 0}, "mean_difference": 0.375, "mean_absolute_difference_as_percent_of_the_mean_size": 15.5, "mean_absolute_difference_in_changes_between_members_as_percent_of_their_mean_size": 73.9}}}, {"quantity": "the wurtzite phase's C33, in GPa", "methods_and_checks": ["DFT, for one domain at 0 K, from structures that the learned potential PET-MAD proposed. Each functional has its own relaxations. Against measurements, the stiffness of stress-free cells in r²SCAN+rVV10 had errors of −16 to +14% (19 values) in AlN and its alloys."], "members": [{"member": "n = 0 (Al48N48)", "r²SCAN+rVV10": 475.0, "r²SCAN": 473.0, "PBEsol": 441.0, "LDA": 463.0}, {"member": "n = 4 (Al44In4N48)", "r²SCAN+rVV10": 455.0, "r²SCAN": 453.0, "PBEsol": 426.0, "LDA": 448.0}, {"member": "n = 8 (Al40In8N48)", "r²SCAN+rVV10": 438.0, "r²SCAN": 435.0, "PBEsol": 412.0, "LDA": 434.0}, {"member": "n = 16 (Al32In16N48)", "r²SCAN+rVV10": 403.0, "r²SCAN": 399.0, "PBEsol": 381.0, "LDA": 403.0}], "agreement": {"margin": 1.5, "all methods": {"on_each_member's_sign": {"agree": 4, "disagree": 0}, "on_each_pair's_order": {"agree": 6, "disagree": 0}}, "r²SCAN against r²SCAN+rVV10": {"on_each_member's_sign": {"agree": 4, "disagree": 0}, "on_each_pair's_order": {"agree": 6, "disagree": 0}, "mean_difference": -2.75, "mean_absolute_difference_as_percent_of_the_mean_size": 0.6, "mean_absolute_difference_in_changes_between_members_as_percent_of_their_mean_size": 3.0}, "PBEsol against r²SCAN+rVV10": {"on_each_member's_sign": {"agree": 4, "disagree": 0}, "on_each_pair's_order": {"agree": 6, "disagree": 0}, "mean_difference": -27.8, "mean_absolute_difference_as_percent_of_the_mean_size": 6.3, "mean_absolute_difference_in_changes_between_members_as_percent_of_their_mean_size": 16.7}, "LDA against r²SCAN+rVV10": {"on_each_member's_sign": {"agree": 4, "disagree": 0}, "on_each_pair's_order": {"agree": 6, "disagree": 0}, "mean_difference": -5.75, "mean_absolute_difference_as_percent_of_the_mean_size": 1.3, "mean_absolute_difference_in_changes_between_members_as_percent_of_their_mean_size": 16.7}}}]}